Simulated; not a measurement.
{"formula": "SrAg6F8", "space_group": "R-3", "property": "band gap under pressure", "method": {"name": "r²SCAN, from cells of slightly less and more volume with the shape and atoms relaxed, at 0 K", "program": "dft", "known_error": "In our tests of r²SCAN on nine mostly stiff crystals without moments, the gap's dE/d ln V was on average 1.0 eV from the measured one and its dE/dP 7 meV per GPa, though a soft crystal's error per GPa can be many times that."}, "notes": ["The remaining notes are on the crystal's structure and ground state.", "r²SCAN puts Cu's and Ag's filled d levels too high, so such a compound's gap is typically 1 to 2 eV too narrow, and can close."], "caution": "Some of these results are doubtful; see the notes after them.", "values": {"gap_slope_with_pressure_meV_per_GPa": 1.0, "gap_slope_with_log_volume_eV": -0.06, "least_direct_gap_slope_with_log_volume_eV": -0.62, "hydrostatic_bulk_modulus_GPa": 60.6}, "structure": {"cell": {"a": 9.522, "c": 8.954}, "sites": [["Ag", "18f", 0.0041, 0.2192, 0.3805], ["Sr", "3a", 0, 0, 0], ["F", "6c", 0, 0, 0.2815], ["F", "18f", 0.0446, 0.7811, 0.101]], "relaxed_in": "r²SCAN", "starting_structure": "a calculated one from the Alexandria database"}, "ground_state": {"method": "r²SCAN", "program": "dft", "energy_above_hull_meV_per_atom": 58, "band_gap_eV": 1.19, "magnetic_order": "none"}, "notes_on_the_results": {"notes": ["With 2% less and more volume (steps of 0.02 in ln V), and the shape and atoms relaxed, the pressure changes by +1.26 and −1.17 GPa, which is a bulk modulus of 60.6 GPa. Each 1% of volume changes a by 0.15% and c by 0.70%.", "The r²SCAN gap changes by +1 meV when squeezed and by −1 meV when stretched, so dE/d ln V is −0.06 eV and dE/dP is 1.0 meV per GPa.", "The least direct gap changes by +13 meV when squeezed and by −12 meV when stretched, so its dE/d ln V is −0.62 eV and its dE/dP is 10.3 meV per GPa.", "A slope of under 1 eV in the volume is within the method's error, so even its sign is unsure."]}, "run_times": {"this_property": ["r²SCAN relaxation in a fixed cell, 7 runs (15 atoms, 160 k-points): from 9 s (2 steps) to 18 s (4 steps) on 16 vCPUs (AMD EPYC), summing to 91 s.", "r²SCAN single point with band energies, 3 runs (15 atoms, 54 k-points, bands at 41 k-points): 17 to 21 s each on 4 vCPUs (AMD EPYC), summing to 58 s.", "Together these used 28 vCPU-minutes."]}}